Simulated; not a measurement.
{"formula": "Cs3Rb2AgCl6", "space_group": "C2/m", "property": "electric field gradients and quadrupole couplings", "method": {"name": "r²SCAN+rVV10", "program": "dft", "known_error": "In our tests on 74 crystals, 83 quadrupole couplings of various elements lay typically 10% from the measured ones, and within 25% four times in five, though small ones can be far off."}, "notes": ["The gradients are for atoms at rest. Vzz is the tensor's principal value of largest size. A coupling is the size of eQVzz/h, for the isotope's tabulated quadrupole moment Q (Stone, IAEA, INDC(NDS)-0833, 2021). A site's number counts its element's sites in the structure's order.", "The remaining notes are on the crystal's structure and ground state.", "r²SCAN+rVV10 puts Cu's and Ag's filled d levels too high, so such a compound's gap is typically 1 to 2 eV too narrow, and can close."], "caution": "The crystal's structure or ground state is in some doubt; see the notes after the results.", "values": {"sites": {"Cs1": {"Vzz_1e21_V_per_m2": -10.4, "asymmetry": 0.3, "isotope": "133Cs", "quadrupole_coupling_size_MHz": 0.859, "highest_NQR_line_MHz": 0.182}, "Cs2": {"Vzz_1e21_V_per_m2": -6.66, "asymmetry": 0.37, "isotope": "133Cs", "quadrupole_coupling_size_MHz": 0.552, "highest_NQR_line_MHz": 0.117}, "Rb": {"Vzz_1e21_V_per_m2": 3.52, "asymmetry": 0.01, "isotope": "87Rb", "quadrupole_coupling_size_MHz": 11.4, "highest_NQR_line_MHz": 5.68}, "Ag": {"Vzz_1e21_V_per_m2": 3.36, "asymmetry": 0.16}, "Cl1": {"Vzz_1e21_V_per_m2": 2.44, "asymmetry": 0.2, "Vzz_axis": "towards a neighbouring Ag", "isotope": "35Cl", "quadrupole_coupling_size_MHz": 4.83, "highest_NQR_line_MHz": 2.43}, "Cl2": {"Vzz_1e21_V_per_m2": 4.0, "asymmetry": 0.12, "Vzz_axis": "towards a neighbouring Ag", "isotope": "35Cl", "quadrupole_coupling_size_MHz": 7.9, "highest_NQR_line_MHz": 3.96}}}, "structure": {"cell": {"a": 7.991, "b": 13.648, "c": 8.069, "beta": 109.34}, "sites": [["Cs", "2a", 0, 0, 0], ["Cs", "4g", 0, 0.3234, 0], ["Rb", "4h", 0, 0.1636, 0.5], ["Ag", "2d", 0, 0.5, 0.5], ["Cl", "4i", 0.2678, 0, 0.7314], ["Cl", "8j", 0.2828, 0.1492, 0.291]], "relaxed_in": "r²SCAN+rVV10", "starting_structure": "a calculated one from the Alexandria database"}, "ground_state": {"method": "r²SCAN+rVV10", "program": "dft", "energy_above_hull_meV_per_atom": 73, "magnetic_order": "none"}, "notes_on_the_results": {"notes": ["By Löwdin's projections, Cl1's p orbital along the axis of Vzz holds 1.85 electrons, and the two across it 1.88 each on average; Cl2's p orbital along the axis of Vzz holds 1.84 electrons, and the two across it 1.88 each on average. These counts move charge from anions to cations, so they compare only between sites with like neighbours, and to about 0.03 electron. In our tests an imbalance of under 0.2 electron followed the gradient poorly.", "The remaining notes are on the crystal's structure and ground state.", "The crystal's relaxation moved far from the starting structure."]}, "run_times": {"this_property": ["r²SCAN+rVV10 single point with electric field gradients (12 atoms, 96 k-points): 16 s on 16 vCPUs (Intel Xeon).", "r²SCAN+rVV10 single point (12 atoms, 96 k-points): 16 s on 16 vCPUs (Intel Xeon).", "Together these used 8.5 vCPU-minutes."]}}